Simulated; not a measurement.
{"formula": "AlO(OH)", "space_group": "Cmc2_1", "property": "second-order optical susceptibility", "method": {"name": "r²SCAN perturbation theory to third order, for the electrons at low frequency with the ions held, on the structure from r²SCAN+rVV10", "program": "The DFT code, with our own scripts for the figures over directions", "known_error": "In our tests on 17 crystals with gaps over 1.5 eV in r²SCAN, a main entry was typically 15% from the one measured with infrared light and at worst 3 times it, in NaNO₂, and small entries were far rougher."}, "notes": ["The response has local fields but no excitons, and keeps r²SCAN's own gap, which is about 6.2 eV on its k-mesh, though a mesh can miss the band edges.", "d is half of χ⁽²⁾, in Voigt's notation with x, y and z along a, b and c. Symmetry, and Kleinman's at low frequency, gives the entries that aren't listed, and all change sign in the inverted crystal.", "A powder's d is Kurtz and Perry's root mean square over orientations, which ignores phase matching. The largest d is a size, without its sign.", "Miller's ratio is the powder's d over the cube of the mean linear susceptibility.", "The groups that contain hydrogen are held in one orientation here. In a real crystal such groups often turn or are disordered, which can average their share of the effect away.", "The remaining notes are on the crystal's structure and ground state.", "A real form can lie above another if it is made at high pressure or temperature. DFT can also misrank two forms, as r²SCAN puts rutile above anatase, and hcp Co above bcc.", "The gap in r²SCAN+rVV10 is typically 20 to 30% too narrow, by our tests."], "structure": {"cell": {"a": 2.86, "b": 11.986, "c": 3.696}, "sites": [["Al", "4a", 0, 0.1811, 0], ["O", "4a", 0, 0.2089, 0.5005], ["O", "4a", 0, 0.4214, 0.496], ["H", "4a", 0, 0.479, 0.6886]], "relaxed_in": "r²SCAN+rVV10", "starting_structure": "a measured one from the Crystallography Open Database"}, "values": {"powder_d_pm_per_V": 0.65, "largest_d_with_pump_and_harmonic_polarised_alike_pm_per_V": 1.15, "light_polarised_for_that_d": "at θ = 50° from z and φ = 90° from x", "d_pm_per_V": {"d32": 0.89, "d33": 0.53, "d31": -0.1}, "refractive_indices_for_light_polarised": {"along a": 1.641, "along b": 1.659, "along c": 1.668}, "miller_ratio_pm_per_V": 0.123}, "measured": ["Measured: refractive index 1.661 (at 589 nm, greatest principal value, optical mineralogy).", "Measured: refractive index 1.652 (at 589 nm, middle principal value, optical mineralogy).", "Measured: refractive index 1.646 (at 589 nm, least principal value, optical mineralogy)."], "ground_state": {"method": "r²SCAN+rVV10", "program": "dft", "energy_above_hull_meV_per_atom": 14, "magnetic_order": "none"}, "notes_on_the_results": {"notes": ["The remaining notes are on the crystal's structure and ground state.", "The crystal lies 14 meV per atom above another structure of this formula, a measured one (COD 9005758) in space group Pnma."]}, "run_times": {"this_property": ["r²SCAN DFPT Raman tensors and χ⁽²⁾ with their ground state (8 atoms, 180 k-points, 384-point k-mesh for the density and further k-points of its own for the field's response): 14 s on 16 vCPUs (AMD EPYC)."]}}